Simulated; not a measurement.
{"formula": "RbBe2P3O10", "space_group": "C2/c", "property": "point defect", "of": {"defect": "Li on Be's site"}, "method": {"name": "r²SCAN supercell at one k-point, searched from several starting structures in PBEsol, corrected for its size, and set against HSE06's band edges", "program": "VASP 6.6.1, with our DFT code for the band edges and the permittivity, and pydefect 0.10.1 for the correction", "known_error": "Twenty-four acceptors' levels were 0.26 eV from measured ones on average, and mostly too deep; formation energies were 0.5 eV off for Schottky and Frenkel pairs, nearly all in halides, and a like calculation of neutral oxygen vacancies was 0.8 eV off."}, "notes": ["Charges from +1 to −1 were calculated, in a supercell of 128 atoms whose images lie 12.2 Å apart. There, at one mean-value k-point, away from Γ, VASP relaxed eight defect structures with PBEsol, and then, with r²SCAN, the best at each charge that the defect held. A relaxation stops, often at its first step in the second functional, once it is predicted to gain under 4 meV more in the first or 8 meV in the second, and that gain is counted. One that runs out of steps may have up to 50 meV left. The size correction (after Kumagai and Oba) uses a static permittivity of 4.7 to 6.1 by axis.", "Only the nearest neighbours are listed, so longer bonds may be left out.", "The remaining notes are on the crystal's structure and ground state.", "The gap in r²SCAN is typically 20 to 30% too narrow, by our tests."], "caution": "Some of these results are doubtful; see the notes after them.", "values": {"stable_charges": null, "transition_levels": null, "formation_energy_with_fermi_level_at_valence_band_top_eV": null, "formation_energy_with_fermi_level_in_mid_gap_eV": null}, "structure": {"cell": {"a": 12.213, "b": 8.715, "c": 8.956, "beta": 117.4}, "sites": [["Rb", "4e", 0, 0.2001, 0.25], ["Be", "8f", 0.2438, 0.0438, 0.0623], ["P", "4e", 0, 0.6188, 0.25], ["P", "8f", 0.1828, 0.1849, 0.7467], ["O", "8f", 0.0486, 0.2709, 0.6523], ["O", "8f", 0.106, 0.4727, 0.8763], ["O", "8f", 0.1707, 0.0675, 0.8625], ["O", "8f", 0.1955, 0.115, 0.6018], ["O", "8f", 0.2246, 0.1893, 0.1629]], "relaxed_in": "r²SCAN", "starting_structure": "a measured one from the Crystallography Open Database"}, "ground_state": {"method": "r²SCAN", "program": "our DFT code", "energy_above_hull_meV_per_atom": 0, "magnetic_order": "none"}, "notes_on_the_results": {"notes": ["The band edges are HSE06's, by our DFT code, 7.6 eV apart. Aligned by the mean electrostatic potential, HSE06's valence-band top lies 0.87 eV below r²SCAN's, and its conduction-band bottom 0.31 eV above r²SCAN's, whose gap is 6.42 eV with the supercell's settings. Unless it is said below, a deep level stays put while those edges move, so its depth changes by that edge's shift.", "The defect's levels aren't settled, since at a charge of +1 a run didn't finish or didn't settle.", "The study goes on without counting those runs of the defect, so none of the numbers below is settled. As the Fermi level rises through the gap, the defect's charge goes from 0 to −1. (0/−1) lies 2.44 eV above the valence-band top and 5.15 eV below the conduction-band bottom: its hole traps itself on a single O (one with 1 Li, 1 P and 1 Rb neighbours). That comes from the closed shell's own orbital, counted from the band edge, which avoids the self-interaction that spreads such a carrier. This level moves with that edge, so HSE06's shift is no part of its depth. A missing state could only deepen the acceptor level.", "At a charge of −1, it has 4 O at 1.81 to 1.91 Å, where Be had 4 O at 1.60 to 1.66 Å. At a charge of 0 the defect has the trapped hole. 75% of its orbital is on one O, with 17% on another O nearby. The first O's bond to P, of 1.48 Å, lengthens by 0.08 Å, its bond to Li, of 1.90 Å, lengthens by 0.19 Å, and its bond to Rb, of 2.87 Å, lengthens by 0.30 Å.", "Formation energy, not settled: −0.03 eV with the Fermi level in mid-gap (1.33 eV at the valence-band top and −3.83 eV at the conduction-band bottom), under the conditions of growth that favour the defect most, with chemical potentials, counted from the elements at 0 K, of −4.01 eV for Li and −6.01 eV for Be, in equilibrium with O₂ gas at 1000 K and 1 bar, solid LiPO₃ from the Materials Project and solid RbLiP₂O₆. Where the energy is below zero, the defect would form until it had moved the Fermi level.", "At a charge of 0 the defect can capture an electron from the conduction-band bottom, which frees 5.15 eV. Its luminescence isn't settled, since its levels aren't, so these numbers are only for information. The atoms then move, by 3.7 amu^½ Å in mass-weighted distance, and give 1.54 eV to phonons, so the emission peaks at 3.61 eV. Of that relaxation, 0.39 eV is the correction for the cell's size, mostly for the ions' polarisation beyond it. The motion and its forces are only those within the cell. By the forces that set off that motion, the phonons' mean energy is 93 meV, and so the Huang–Rhys factor is 17. That makes the band 0.89 eV wide at half its height in the cold, and 0.92 eV at 300 K. The two states' parabolas cross 2.1 eV up, which is the classical barrier to capture without light. Any error in HSE06's gap passes into these energies.", "At a charge of +1 at least one starting structure didn't settle, or rearranged the whole cell, and is left out.", "These further numbers aren't settled. A state at a charge of +1 isn't counted, since this method can't put a further, loosely held hole on the same footing as the trapped first one. If it is counted, then by r²SCAN's own states, at +1, 0 and −1, without the trapped one, (+1/0) lies 0.57 eV above the valence-band top."]}, "run_times": {"this_property": ["Our DFT code, r²SCAN single point (32 atoms, 3×3×3 k-mesh): 12 s on 4 vCPUs (AMD EPYC).", "Our DFT code, HSE06 single point with band energies (32 atoms, 16 k-points, bands at 1 k-point): 68 s on 16 vCPUs (AMD EPYC).", "Our DFT code, r²SCAN single point with band energies (32 atoms, 48 k-points, bands at 4 k-points): 10 s on 16 vCPUs (AMD EPYC).", "Our DFT code, r²SCAN DFPT Γ-point phonons, permittivity and Born charges with their ground state (32 atoms, 3×3×3 k-mesh, further k-points of its own for the field's response): 52 s on 16 vCPUs (AMD EPYC).", "pydefect, finite-size charge corrections, 12 runs: 2 to 4 s each on 4 vCPUs, summing to 31 s.", "Its runs, timed or not, include those on the perfect crystal, and any on an element, but not those behind its hull of competing phases."]}}